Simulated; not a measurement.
{"formula": "Sr2CoWO6", "space_group": "P2_1/c", "property": "band gap", "method": {"name": "HSE06, without phonons or spin–orbit coupling, but for the values that name the coupling", "program": "dft", "known_error": "In our tests on 44 magnetic insulators of 3d metals, HSE06 missed the measured gap, mostly an edge of absorption, by 0.7 eV on average, and was usually too wide."}, "notes": ["Whether the gap is direct is judged in the zone of the magnetic cell, which is twice as large as the crystal's primitive cell and folds its bands.", "Excitations within a partly filled d shell can absorb light far below this gap.", "That is with the moments along c, and is only an estimate, since a magnet's band edges may be other states in the two methods.", "The remaining notes are on the crystal's structure and ground state.", "r²SCAN+U can choose the wrong magnetic order, or give one to a crystal that really has none."], "values": {"band_gap_eV": 3.35, "gap_type": "indirect, but nearly direct", "least_direct_gap_eV": 3.36, "band_gap_with_spin_orbit_eV": 3.31, "sizes_of_the_largest_moments_within_atomic_spheres_μB": {"Co": 2.64}}, "measured": ["Measured: ordered moment 2.35 μB (powder, for Co, 4 K, neutron diffraction)."], "structure": {"cell": {"a": 5.621, "b": 5.612, "c": 9.708, "beta": 125.27}, "sites": [["Sr", "4e", 0.253, 0.0199, 0.7499], ["Co", "2a", 0, 0, 0], ["W", "2d", 0.5, 0, 0.5], ["O", "4e", 0.208, 0.0077, 0.2609], ["O", "4e", 0.2645, 0.7162, 0.0266], ["O", "4e", 0.3146, 0.2363, 0.0284]], "relaxed_in": "r²SCAN+U (U = 2.3 eV on Co and 3 eV on W)", "starting_structure": "a measured one from the Crystallography Open Database"}, "ground_state": {"method": "r²SCAN+U", "program": "dft", "energy_above_hull_meV_per_atom": 0, "band_gap_eV": 2.64, "band_gap_with_spin_orbit_eV": 2.61, "magnetic_order": "antiferromagnetic"}, "notes_on_the_results": {"notes": ["The gap with spin–orbit coupling is HSE06's, less the 0.04 eV that the coupling takes from the gap in r²SCAN+U on this structure."]}, "run_times": {"this_property": ["HSE06 single point with band energies (40 atoms, 18 k-points, bands at 3 k-points, spin-polarised): 2.0 min on 32 vCPUs (AMD EPYC)."]}}